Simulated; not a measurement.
{"formula": "GdIn3", "space_group": "Pm-3m", "property": "relaxed structure and ground state", "method": {"name": "r²SCANh", "program": "dft", "in_general": "The crystal is relaxed with density functional theory in a plane-wave PAW code, using r²SCANh, a hybrid of r²SCAN with a tenth of exact exchange, with spin. DFT starts from a learned potential's guess (PET-MAD or PET-OMat) where that lies near the starting structure, and from the starting structure too where the guess goes far. A few collinear magnetic orders are tried wherever a moment survives, and the relaxation keeps the starting symmetry unless such an order lowers it. All this is at 0 K, for perfectly ordered crystals, without zero-point energy, spin–orbit coupling, a Hubbard U or long-range dispersion forces. Here r²SCAN relaxes each crystal first and searches its magnetic orders. r²SCANh then relaxes it again on a coarser k-mesh, and its energy is corrected to the usual mesh by the change that r²SCAN shows between the two. That leaves an error of about 2 meV per atom in an insulator, and up to 20 in a metal. Where both functionals give a crystal no moments and a gap of over 0.15 eV, and r²SCAN shows that the coarser mesh displaces its structure, that is corrected in the same way."}, "notes": ["r²SCANh began from r²SCAN's result, and ran on a coarser k-mesh. Its energy is corrected to the usual mesh by the change that r²SCAN shows between the two, which in a metal leaves it uncertain by 5 to 20 meV per atom."], "values": {"volume_Å3_per_atom": 24.84, "density_g_per_cm3": 8.38, "formation_energy_eV_per_atom": -0.544, "band_gap_eV": 0.0, "magnetic_order": "antiferromagnetic", "net_spin_moment_μB_per_formula_unit": 0.0, "largest_atomic_spin_moment_μB": 7.22}, "structure": {"cell": {"a": 4.632}, "sites": [["Gd", "1a", 0, 0, 0], ["In", "3c", 0, 0.5, 0.5]], "relaxed_in": "r²SCANh", "starting_structure": "a calculated one from the Materials Project", "before_relaxation": {"space_group": "Pm-3m", "cell": {"a": 4.639}, "sites": [["Gd", "1a", 0, 0, 0], ["In", "3c", 0, 0.5, 0.5]]}}, "notes_on_the_results": {"notes": ["Relaxed GdIn₃: space group Pm-3m, 4 atoms in the primitive cell, 24.84 Å³ per atom, 8.38 g/cm³", "Neighbours: Gd has 12 In at 3.28 Å [cuboctahedron]. In has 4 Gd at 3.28 Å and 8 In at 3.28 Å [cuboctahedron].", "Formation energy: −0.544 eV per atom, from ferromagnetic hcp Gd (space group P6_3/mmc) and tetragonal In (space group I4/mmm).", "Magnetism: undecided, since r²SCANh can't rank its best parallel and opposed orders. The results here are for the one that is antiferromagnetic, with no net moment. Spins are opposed in 2/3 of the Gd–Gd pairs at 4.63 Å and in 2/3 at 6.55 Å. The spins form alternating (110) layers, 3.3 Å apart. The moments within atomic spheres, whose radii are about 0.4 of each atom's shortest bond and so grow with it, are Gd ±7.22 μB. r²SCAN searched the magnetic orders from four collinear starts, and its best with opposed spins was then relaxed in r²SCANh, as were parallel spins. In r²SCANh it lies 45 meV per Gd below them, give or take 80 on these k-meshes, which is too little to rank them. The order that can't be ranked against this one has a net moment. In r²SCAN itself, the best order with opposed spins lies 41 meV per Gd below parallel spins.", "r²SCAN had relaxed the crystal to 24.84 Å³ per atom.", "Band gap (r²SCANh): none, so it is a metal."]}, "run_times": {"this_calculation": ["r²SCAN single point, 11 runs (spin-polarised): from 5 s (4 atoms, 5×5×5 k-mesh) to 21 s (8 atoms, 432 k-points) on 4 vCPUs (AMD EPYC), summing to 1.8 min.", "r²SCAN relaxation (4 atoms, 500 k-points, spin-polarised, 4 steps): 10 s on 4 vCPUs (AMD EPYC).", "r²SCAN relaxation (4 atoms, 2,000 k-points, spin-polarised, 4 steps): 7 s on 16 vCPUs (AMD EPYC).", "r²SCANh single point, 4 runs (spin-polarised): from 84 s (4 atoms, 256 k-points) to 6.0 min (8 atoms, 128 k-points) on 16 vCPUs (Intel Xeon), summing to 13 min.", "PBEsol+U single point, 4 runs (spin-polarised): from 3 s (4 atoms, 32 k-points) to 4 s (8 atoms, 16 k-points) on 4 vCPUs (AMD EPYC), summing to 14 s.", "PBEsol+U search for the lowest filling of the orbitals, 2 runs (spin-polarised, light settings): 2 s (4 atoms, 32 k-points) and 4 s (8 atoms, 16 k-points) on 4 vCPUs (AMD EPYC).", "r²SCANh relaxation, 2 runs (spin-polarised): 2.6 min (4 atoms, 256 k-points, 3 steps) and 3.8 min (8 atoms, 128 k-points, 2 steps) on 16 vCPUs (Intel Xeon).", "Together these used 5.4 vCPU-hours."]}}